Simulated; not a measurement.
{"formula": "CsIn2Sn2Br7", "space_group": "Imm2", "property": "band gap", "method": {"name": "HSE06, without phonons or spin–orbit coupling, but for the values that name the coupling", "program": "dft", "known_error": "In our tests on 31 oxides and halides of Zn, Cd, Ga, In, Ge, Sn or Sb, HSE06's gap was nearly always narrower than the measured one, by 0.55 eV on average."}, "notes": ["The change that spin–orbit coupling makes to the gap is from HSE06 made self-consistent with it.", "If this is a halide perovskite, its gap with the coupling is far too narrow: in our tests by 0.5 eV with germanium, and in static cubic cells by 1.1 to 2.1 with tin and 1.5 with lead.", "Coordinates of k are in the reciprocal axes of the conventional cell."], "structure": {"cell": {"a": 5.872, "b": 23.7, "c": 6.356}, "sites": [["Cs", "2a", 0, 0, 0], ["In", "4d", 0, 0.2842, 0.402], ["Sn", "4d", 0, 0.3825, 0.0128], ["Br", "2b", 0, 0.5, 0.1102], ["Br", "4d", 0, 0.1179, 0.5153], ["Br", "4d", 0, 0.2598, 0.8629], ["Br", "4d", 0, 0.4087, 0.6003]], "relaxed_in": "r²SCAN+rVV10", "starting_structure": "a calculated one from the Alexandria database"}, "values": {"band_gap_eV": 1.84, "gap_type": "direct", "valence_top_at": "zone-boundary point k = (0.5, 0.5, 0.5)", "conduction_bottom_at": "zone-boundary point k = (0.5, 0.5, 0.5)", "least_direct_gap_eV": 1.84, "band_gap_with_spin_orbit_eV": 1.68, "least_direct_gap_with_spin_orbit_eV": 1.68}, "ground_state": {"method": "r²SCAN+rVV10", "program": "dft", "energy_above_hull_meV_per_atom": 75, "band_gap_eV": 1.53, "band_gap_with_spin_orbit_eV": 1.38, "magnetic_order": "none"}, "notes_on_the_results": {"notes": ["The valence bands are as high at the zone-boundary point k = (0.5, 0, 0.5), to within 0.01 eV."]}, "run_times": {"this_property": ["HSE06 single point with band energies, 2 runs (12 atoms): 12 s (9 k-points, bands at 2 k-points) and 21 s (25 k-points, bands at 4 k-points) on 16 vCPUs.", "HSE06+SOC single point with band energies (12 atoms, 9 k-points, bands at 2 k-points): 89 s on 16 vCPUs (Intel Xeon).", "Together these used 33 vCPU-minutes."]}}